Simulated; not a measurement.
{"formula": "CrSAt", "space_group": "Pmmn", "property": "relaxed structure and formation energy", "method": {"name": "r²SCAN+rVV10", "program": "our DFT code", "known_error": "On layered crystals in our tests, it missed measured formation enthalpies by 0.08 eV per atom and volumes by 1.9% on average."}, "notes": ["DFT took every step of the relaxation. No distortion of lower symmetry was looked for, except any that an order of spins or orbitals brings, so the crystal may be unstable against one.", "The values with spin–orbit coupling rest on a further run, with no atom moved and the spins started along c. All the others leave it out. In our tests on six compounds, our DFT code and VASP differed by 0.01 eV per atom on average in the coupling's effect on the formation energy.", "The hull is built from a list of measured and predicted phases of these elements, in the same method. Most of those were relaxed by a learned potential and then loosely by DFT, which in a few left the potential's cell as it was.", "Our list of phases has no other structure of this formula, so none was compared.", "Nearly all the compounds of At from which the hull is built are copies of like elements' compounds, so a missing competing phase is likelier than usual.", "Spin–orbit coupling, left out unless a result names it, is strong in At. In our r²SCAN tests it raised four astatides' formation energies by 0.2 eV per At atom, lowered KAtF₄'s by as much, and narrowed the astatides' gaps by up to 0.9 eV.", "Astatine has no stable isotope, so this crystal is radioactive.", "Its two gaps alone don't show whether spin–orbit coupling has inverted the bands.", "Without a U, the gap in r²SCAN+rVV10 of a compound with moments on an open d shell can be several times too narrow.", "With spin–orbit coupling a gap in r²SCAN+rVV10 is usually too narrow, unless the bands are inverted, so it needn't be nearer the real one than the gap without.", "r²SCAN+rVV10 can choose the wrong magnetic order, or give one to a crystal that really has none."], "caution": "Some of these results are doubtful; see the notes after them.", "values": {"formation_energy_eV_per_atom": -0.746, "energy_above_hull_meV_per_atom": 23, "band_gap_eV": 0.51, "gap_is_direct": false, "least_direct_gap_eV": 0.64, "density_g_per_cm3": 6.09, "volume_Å3_per_atom": 26.74, "magnetic_order": "ferromagnetic", "kind_of_order_is_decided_in_this_method": false, "net_moment_μB_per_formula_unit": 3.0, "formation_energy_with_spin_orbit_eV_per_atom": -0.7, "band_gap_with_spin_orbit_eV": 0.06, "dimensions_of_bonding": 2, "is_polar": false, "nearest_neighbours_Å": {"Cr–S": 2.39, "Cr–At": 2.8}, "neighbours": {"Cr": "4 S (2 at 2.39 and 2 at 2.42 Å) and 2 At at 2.80 Å [CrS₄At₂ octahedron, angles 84 to 101°]", "S": "4 Cr (2 at 2.39 and 2 at 2.42 Å)", "At": "2 Cr at 2.80 Å (84° apart)"}, "shortest_distances_of_other_pairs_Å": {"Cr–Cr": 3.59}, "lowest_mixture_of_other_formulas": [{"formula": "Cr2S3", "space_group": "R-3", "share_of_atoms": 0.556, "formation_energy_eV_per_atom": -1.059, "structure_is_from": "the Materials Project"}, {"formula": "CrAt3", "space_group": "R-3", "share_of_atoms": 0.444, "formation_energy_eV_per_atom": -0.407, "structure_is_by_analogy": true}], "energy_above_that_mixture_meV_per_atom": 23}, "structure": {"origin_choice": 2, "cell": {"a": 3.753, "b": 4.711, "c": 9.075}, "sites": [["Cr", "2a", 0.25, 0.25, 0.108], ["S", "2b", 0.25, 0.75, 0.0612], ["At", "2b", 0.25, 0.75, 0.6629]], "relaxed_in": "r²SCAN+rVV10", "before_relaxation": {"source": "a guess, made by putting other elements into another crystal's structure, with its cell estimated from like compounds, by learned potentials and a fit to DFT's volumes", "space_group": "Pmmn", "origin_choice": 2, "cell": {"a": 3.472, "b": 4.6, "c": 9.676}, "sites": [["Cr", "2a", 0.25, 0.25, 0.1113], ["S", "2b", 0.25, 0.75, 0.0601], ["At", "2b", 0.25, 0.75, 0.6708]]}}, "notes_on_the_results": {"notes": ["Through its 4 S, Cr shares edges with 4 Cr, and corners with 4 Cr (Cr–S–Cr 101 to 160°). That count leaves out At.", "The strongest bonds, judged by their lengths, form layers, and the shortest contact between those is At–At at 4.22 Å.", "The formation energy is relative to antiferromagnetic bcc Cr, orthorhombic S₈ and solid At₂ (a calculated form, as the solid has never been made).", "The relaxed crystal is itself among the listed phases, one built by analogy with a form of CrSBr.", "The magnetic order is undecided, since the lowest states are too close to rank with confidence.", "The band gap is indirect, from Γ to a point near k = (0.47, 0, 0). Both edges of the gap belong to the majority spin. The least direct gap within one spin lies at the zone-boundary point k = (0, 0, 0.5). Here k is in the reciprocal axes of the conventional cell."]}, "run_times": {"relaxation_and_ground_state": ["Our DFT code, r²SCAN+rVV10 single point, 13 runs: from 12 s (6 atoms, 80 k-points, light settings) to 53 s (6 atoms, 288 k-points, spin-polarised) on 4 vCPUs (Intel Xeon), summing to 6.7 min.", "Our DFT code, r²SCAN+rVV10 single point, 6 runs (spin-polarised, light settings): from 9 s (12 atoms, 48 k-points) to 33 s (24 atoms, 20 k-points) on 16 vCPUs, summing to 1.8 min.", "Our DFT code, r²SCAN+rVV10 relaxation, 5 runs (spin-polarised): from 22 s (6 atoms, 252 k-points, 3 steps) to 2.8 min (6 atoms, 240 k-points, 27 steps) on 16 vCPUs (Intel Xeon), summing to 4.7 min.", "Our DFT code, r²SCAN+rVV10 single point with band energies (6 atoms, 224 k-points, bands at 131 k-points, spin-polarised): 20 s on 16 vCPUs (Intel Xeon).", "Our DFT code, r²SCAN+rVV10 single point with band energies, 3 runs (6 atoms, spin-polarised): from 32 s (80 k-points, bands at 17 k-points) to 56 s (224 k-points, bands at 7 k-points) on 4 vCPUs (Intel Xeon), summing to 2.2 min.", "Our DFT code, r²SCAN+rVV10+SOC single point with band energies, 2 runs (6 atoms, 80 k-points): 33 s (bands at 17 k-points) and 2.5 min (with a search for the band edges over many further k-points) on 16 vCPUs (Intel Xeon).", "Together these used 3.2 vCPU-hours."]}}